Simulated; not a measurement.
{"formula": "In7Ga3", "space_group": "P-1", "property": "plasma frequency and Fermi velocity", "method": {"name": "r²SCAN", "program": "The DFT code and BoltzTraP2 26.3.1", "known_error": "In our tests on 28 metals, its plasma frequencies missed the measured ones by 13% in the median and were mostly too high, most of all in the magnets Fe and FeSn, at 1.7 and 2.6 times the measured."}, "notes": ["BoltzTraP2 interpolated the bands from 10122 irreducible k-points. The sums over the Fermi surface are at 300 K, without spin–orbit coupling. The plasma frequency is Drude's, unscreened. All electrons are taken to have one mean free path λ, which isn't calculated. Correlations that make electrons heavier are left out."], "caution": "The crystal's structure or ground state is in some doubt; see the notes after the results.", "values": {"plasma_frequency_eV": 6.16, "rms_fermi_velocity_1e5_m_per_s": 9.89, "resistivity_times_mean_free_path_1e-16_ohm_m2": 13.8, "lowest_plasma_frequency_eV": 5.17, "highest_plasma_frequency_eV": 7.04, "resistivity_times_mean_free_path_along_best_axis_1e-16_ohm_m2": 11.3, "resistivity_times_mean_free_path_along_worst_axis_1e-16_ohm_m2": 18.4}, "structure": {"cell": {"a": 4.536, "b": 8.454, "c": 7.466, "alpha": 120.41, "beta": 91.09, "gamma": 86.28}, "sites": [["In", "1a", 0, 0, 0], ["In", "2i", 0.1575, 0.6049, 0.4187], ["In", "2i", 0.2267, 0.0983, 0.6586], ["In", "2i", 0.4402, 0.6888, 0.944], ["Ga", "1c", 0, 0.5, 0], ["Ga", "2i", 0.372, 0.1964, 0.3408]], "relaxed_in": "r²SCAN", "starting_structure": "a calculated one from the Alexandria database"}, "ground_state": {"method": "r²SCAN", "program": "dft", "energy_above_hull_meV_per_atom": 51, "magnetic_order": "none"}, "notes_on_the_results": {"notes": ["The plasma frequency is 7.04 eV at 15° from b, 6.11 at 8° from the normal to the bc plane and 5.17 at 17° from the normal to the ab plane, with a root mean square of 6.16. On their own k-mesh, these sums have 0.37 states per eV and atom at the Fermi level.", "The resistivity times λ is 11.3 × 10⁻¹⁶ Ω m² at 15° from the normal to the ac plane, 13.3 at 8° from the normal to the bc plane and 18.4 at 17° from c, with a harmonic mean of 13.8.", "The remaining notes are on the crystal's structure and ground state.", "The crystal's relaxation moved far from the starting structure."]}, "run_times": {"this_property": ["r²SCAN single point with band energies, 14 runs (10 atoms, 200 k-points): from 13 s (bands at 152 k-points) to 63 s (bands at 1,801 k-points) on 16 vCPUs (AMD EPYC), summing to 9.1 min.", "BoltzTraP2, band interpolation and Boltzmann transport, 3 runs (10 atoms): from 11 s (9 bands, 152 irreducible k-points) to 15 s (10 bands, 1,204 irreducible k-points) on 4 vCPUs (AMD EPYC), summing to 40 s.", "BoltzTraP2, band interpolation and Boltzmann transport, 2 runs (10 atoms, 10 bands): 46 s (3,602 irreducible k-points) and 5.6 min (10,122 irreducible k-points) on 32 vCPUs (AMD EPYC).", "Together these used 5.9 vCPU-hours."]}}